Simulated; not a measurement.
{"formula": "C10H10K2O8S2", "space_group": "P2_1/c", "property": "band gap", "method": {"name": "HSE06, without phonons or spin–orbit coupling, but for the values that name the coupling", "program": "dft", "known_error": "In our tests on 150 semiconductors to which it gave 1 to 4 eV, HSE06 missed the measured gap by 0.3 eV on average, and was up to about 1 eV too narrow in ionic ones."}, "notes": ["Coordinates of k are in the reciprocal axes of the conventional cell."], "structure": {"cell": {"a": 11.03, "b": 8.271, "c": 7.927, "beta": 103.79}, "sites": [["K", "4e", 0.0268, 0.2282, 0.1976], ["H", "4e", 0.1524, 0.5507, 0.5618], ["H", "4e", 0.182, 0.0309, 0.9002], ["H", "4e", 0.2992, 0.2103, 0.4704], ["H", "4e", 0.3517, 0.6492, 0.6287], ["H", "4e", 0.4314, 0.0847, 0.8847], ["C", "4e", 0.3624, 0.6058, 0.05], ["C", "4e", 0.393, 0.179, 0.4636], ["C", "4e", 0.4091, 0.7588, 0.0894], ["C", "4e", 0.4371, 0.0195, 0.5031], ["C", "4e", 0.4679, 0.205, 0.918], ["O", "4e", 0.1336, 0.0436, 0.9874], ["O", "4e", 0.1369, 0.5122, 0.8925], ["O", "4e", 0.1572, 0.7173, 0.1165], ["O", "4e", 0.2158, 0.0613, 0.6951], ["S", "4e", 0.2069, 0.5659, 0.0639]], "relaxed_in": "r²SCAN+rVV10", "starting_structure": "a measured one from the Crystallography Open Database"}, "values": {"band_gap_eV": 3.63, "gap_type": "direct", "valence_top_at": "zone-boundary point k = (0.5, 0, 0)", "conduction_bottom_at": "zone-boundary point k = (0.5, 0, 0)", "least_direct_gap_eV": 3.63, "band_gap_with_spin_orbit_eV": 3.63}, "ground_state": {"method": "r²SCAN+rVV10", "program": "dft", "energy_above_hull_meV_per_atom": 150, "band_gap_eV": 2.96, "magnetic_order": "none"}, "notes_on_the_results": {"notes": ["Spin–orbit coupling doesn't change the gap in r²SCAN on this structure, and so is taken not to change HSE06's."]}, "run_times": {"this_property": ["HSE06 single point with band energies (64 atoms, 18 k-points, bands at 6 k-points): 30 s on 32 vCPUs (AMD EPYC).", "r²SCAN single point, 2 runs (64 atoms): 10 s (18 k-points) and 18 s (60 k-points) on 16 vCPUs (AMD EPYC).", "r²SCAN single point with band energies, 2 runs (64 atoms, 18 k-points): 17 s (bands at 18 k-points) and 29 s (bands at 59 k-points) on 16 vCPUs (AMD EPYC).", "r²SCAN+SOC single point with band energies (64 atoms, 18 k-points, with a search for the band edges over many further k-points): 38 s on 16 vCPUs (AMD EPYC).", "Together these used 46 vCPU-minutes.", "Of these, the runs added for a study of the band edges with spin–orbit coupling (methods run: r²SCAN, r²SCAN+SOC) used 30 vCPU-minutes.", "A calculation may also rest on runs that weren't added for it."]}}